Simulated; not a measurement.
{"formula": "Ca4TiN4", "space_group": "P-1", "property": "Seebeck coefficient against doping and temperature", "of": {"carriers": "holes"}, "method": {"name": "Boltzmann equation at a constant relaxation time, on r²SCAN's bands with spin–orbit coupling", "program": "The DFT code and BoltzTraP2 26.3.1", "known_error": "In our only tests with gaps over 1 eV in r²SCAN, on three oxides and TiCoSb, whose gaps reach 2.2 eV, it fell short of all 14 measured coefficients, typically by a third. Our checks add no k-points between the lines that a note describes, so a value can occasionally be off by several times what they show, above all where many bands cross near an edge, as in a supercell."}, "notes": ["Each mass is that of one parabolic band with as many holes and the same conductivity or Seebeck coefficient.", "The values without an axis are for grains of all orientations side by side. In so low a symmetry the axes are the conductivity's principal ones, which are found anew at each doping and temperature.", "While one sign of carrier conducts, the coefficient depends on how the relaxation time changes with energy, and not on its length. The second set of values has scattering in proportion to the density of states, which in doped crystals missed measurements by more, nearly always falling short, and sometimes had the wrong sign.", "Doping only moves the Fermi level in the static crystal's bands, which is crude at 10²¹ per cm³. Phonon drag and polarons are left out, and whether the crystal can be so doped or so heated isn't calculated.", "The remaining notes are on the crystal's structure and ground state.", "The gap in r²SCAN is typically 20 to 30% too narrow, by our tests."], "caution": "Some of these results are doubtful; see the notes after them.", "structure": {"cell": {"a": 5.972, "b": 6.009, "c": 8.957, "alpha": 71.69, "beta": 79.55, "gamma": 67.97}, "sites": [["Ca", "2i", 0.2287, 0.4204, 0.3231], ["Ca", "2i", 0.2358, 0.9543, 0.1063], ["Ca", "2i", 0.2611, 0.7703, 0.5189], ["Ca", "2i", 0.2706, 0.5191, 0.9274], ["Ti", "2i", 0.284, 0.1523, 0.7435], ["N", "2i", 0.0294, 0.2916, 0.8898], ["N", "2i", 0.1186, 0.1674, 0.5718], ["N", "2i", 0.482, 0.3649, 0.696], ["N", "2i", 0.487, 0.824, 0.8639]], "relaxed_in": "r²SCAN", "starting_structure": "a measured one from the Crystallography Open Database"}, "values": {"net_doping_per_cm3": [1e+18, 1e+19, 1e+20, 1e+21], "seebeck_coefficient_microvolt_per_K": {"300 K": [620, 422, 232, 91], "600 K": [735, 536, 341, 162], "900 K": [796, 598, 400, 210]}, "seebeck_coefficient_with_scattering_by_density_of_states_microvolt_per_K": {"300 K": [557, 359, 164, -3], "600 K": [653, 454, 257, 73], "900 K": [717, 519, 321, 132]}, "seebeck_coefficient_by_axis_microvolt_per_K": {"best conducting": {"300 K": [614, 416, 226, 85], "600 K": [729, 531, 336, 161], "900 K": [795, 596, 399, 211]}, "second": {"300 K": [612, 414, 224, 88], "600 K": [727, 529, 334, 158], "900 K": [792, 594, 397, 208]}, "third": {"300 K": [691, 493, 301, 121], "600 K": [773, 574, 375, 174], "900 K": [806, 608, 409, 212]}}, "conductivity_over_relaxation_time_1e18_per_ohm_m_s": {"300 K": [0.014, 0.14, 1.4, 9.2], "600 K": [0.0082, 0.082, 0.79, 6.3], "900 K": [0.0054, 0.054, 0.53, 4.6]}, "conductivity_over_relaxation_time_by_axis_1e18_per_ohm_m_s": {"best conducting": {"300 K": [0.025, 0.25, 2.4, 15], "600 K": [0.013, 0.13, 1.3, 10], "900 K": [0.0087, 0.086, 0.85, 7.5]}, "second": {"300 K": [0.015, 0.15, 1.4, 8.6], "600 K": [0.0077, 0.077, 0.75, 5.8], "900 K": [0.0049, 0.049, 0.48, 4.2]}, "third": {"300 K": [0.0037, 0.037, 0.39, 4.1], "600 K": [0.0034, 0.034, 0.34, 3.0], "900 K": [0.0025, 0.025, 0.25, 2.2]}}, "undoped_seebeck_coefficient_microvolt_per_K": {"900 K": -828}, "undoped_seebeck_coefficient_with_scattering_by_density_of_states_microvolt_per_K": {"900 K": -1061}, "undoped_seebeck_coefficient_by_axis_microvolt_per_K": {"best conducting": {"900 K": -813}, "second": {"900 K": -890}, "third": {"900 K": -764}}, "undoped_conductivity_over_relaxation_time_1e18_per_ohm_m_s": {"900 K": 4.9e-05}, "undoped_conductivity_over_relaxation_time_by_axis_1e18_per_ohm_m_s": {"best conducting": {"900 K": 7e-05}, "second": {"900 K": 4.8e-05}, "third": {"900 K": 3e-05}}, "undoped_carriers_of_each_sign_per_cm3": {"900 K": 1200000000000000.0}, "fermi_level_below_the_valence_band_top_eV": {"300 K": [-0.12, -0.06, 0.0, 0.09], "600 K": [-0.33, -0.21, -0.09, 0.05], "900 K": [-0.56, -0.38, -0.2, -0.01]}, "conductivity_mass_in_electron_masses": {"300 K": [1.9, 2.0, 2.0, 3.1], "600 K": [3.4, 3.5, 3.6, 4.5], "900 K": [5.3, 5.3, 5.3, 6.1]}, "seebeck_mass_in_electron_masses": {"300 K": [2.7, 2.7, 2.7, 3.2], "600 K": [3.2, 3.2, 3.3, 3.4], "900 K": [3.5, 3.5, 3.5, 3.5]}, "highest_power_factor_over_relaxation_time_1e10_W_per_m_K2_s": {"300 K": 9.1, "600 K": 17, "900 K": 20}, "doping_at_that_power_factor_per_cm3": {"300 K": 4e+20, "600 K": 8e+20, "900 K": 1e+21}, "seebeck_coefficient_at_that_power_factor_microvolt_per_K": {"300 K": 143, "600 K": 175, "900 K": 210}, "gap_of_these_bands_eV": 1.94}, "ground_state": {"method": "r²SCAN", "program": "dft", "energy_above_hull_meV_per_atom": 0, "magnetic_order": "none"}, "notes_on_the_results": {"notes": ["The bands have a gap of 1.94 eV, against a gap of 1.94 eV without spin–orbit coupling.", "Within 0.3 eV of their top, the valence bands have maxima at the zone-boundary point k = (0.5, 0.5, 0) (one valley), at the zone-boundary point k = (0, 0, 0.5) (one valley, 0.09 eV lower), at a point near k = (0.29, 0.35, −0.17) (2 valleys, 0.17 eV lower) and at a point near k = (0.25, 0.35, 0.62) (2 valleys, 0.23 eV lower). Here k is in the reciprocal axes of the conventional cell. Valleys with a barrier of under 15 meV between them count as one. Where two bands cross, the interpolation can make the crossing look like a valley.", "The sums count the calculated bands' states within 1.2 eV of the band edges, with BoltzTraP2's limit on the Fermi function's argument (fd._FD_XMAX) set to 60. For the second set, our script finds the mean squared velocity at each energy in bins of 0.005 meV, on up to eight randomly shifted k-meshes.", "BoltzTraP2 interpolated the bands from 1,988 k-points that symmetry leaves distinct, and misses further points near the edges by about 1 meV. The crystal's lattice planes lie up to 8.5 Å apart, so each k-point near a band edge was put on a line of 16 across the zone, at right angles to those planes. As a check, the sums were repeated with lines of half as many, and with a Fourier series that is smoother from one line to the next, each time with other random shifts. That changes the given tables of Seebeck coefficients and conductivities by 2% or less, with a coefficient's size taken as at least 86 μV/K and at most 500.", "The undoped values hang on the gap, and the coefficient above all on the assumption that electrons and holes have the same relaxation time. At 900 K they hold only for a perfect crystal, since a real one's defects can outnumber so few carriers. At 300 and 600 K so few carriers cross the gap that they aren't given.", "The highest power factor is sought among the dopings of 10¹⁷ to 10²¹ per cm³ that give the coefficient the carriers' own sign, and leave the Fermi level within 0.5 eV of the gap. At 900 K it is still rising at one of those limits."]}, "run_times": {"this_property": ["r²SCAN+SOC single point with band energies, 10 runs (18 atoms, 32 k-points): from 32 s (bands at 43 k-points) to 4.9 min (bands at 243 k-points) on 16 vCPUs, summing to 20 min.", "BoltzTraP2, band interpolation and Boltzmann transport, 3 runs (18 atoms, 14 bands): from 27 s (996 irreducible k-points) to 46 s (1,988 irreducible k-points) on 4 vCPUs, summing to 1.9 min.", "BoltzTraP2, band interpolation and search for valleys (18 atoms, 14 bands, 292 irreducible k-points): 4 s on 4 vCPUs (AMD EPYC).", "Together these used 5.4 vCPU-hours."]}}